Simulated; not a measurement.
{"formula": "Ti2SbP", "space_group": "P6_3/mmc", "property": "core-level shift in X-ray photoemission", "of": {"line": "P 2p", "reference": "CoP, in space group 62"}, "method": {"name": "r²SCAN without spin–orbit coupling, with a core electron lifted to the Fermi level on one atom in a supercell of 72 atoms, and the valence electrons relaxed (ΔSCF). Our own script subtracts the reference crystal's result", "program": "VASP 6.6.1", "known_error": "In our tests on 43 lines of metals it missed the measured shifts by 0.3 eV on average, and Pd's and Pt's in intermetallics were about 0.6 too high."}, "notes": ["A positive shift is a higher binding energy than the reference's. The initial-state part is from the level's depth in the ground state, and the screening part is positive where the hole is screened less well than in the reference. Satellites, vibrations and surfaces are left out.", "The level's depth is from the crystal's own cell, and the screening part from two runs of the supercell with the same settings, with the hole and without. There the hole's atom is a species of its own, and the others may have softer PAW files.", "The reference was calculated at its measured structure."], "values": {"binding_energy_from_the_fermi_level_eV": 128.08, "binding_energy_shift_eV": -1.42, "initial_state_part_eV": -1.68, "screening_part_eV": 0.26, "counted_from": "the Fermi level", "reference_counted_from": "the Fermi level"}, "structure": {"cell": {"a": 3.64, "c": 12.565}, "sites": [["Ti", "4f", "1/3", "2/3", 0.6006], ["Sb", "2c", "1/3", "2/3", 0.25], ["P", "2a", 0, 0, 0]], "relaxed_in": "r²SCAN", "starting_structure": "a calculated one from the Materials Project"}, "ground_state": {"method": "r²SCAN", "program": "our DFT code", "energy_above_hull_meV_per_atom": 0, "magnetic_order": "none"}, "run_times": {"this_property": ["VASP, r²SCAN ground state with its core levels, 2 runs (8 atoms): 2.0 min (924 k-points) and 2.2 min (784 k-points) on 16 vCPUs (AMD EPYC).", "VASP, r²SCAN ΔSCF core-level binding energy from a ground state and a core-hole run, 2 runs (3×3×3 k-mesh): 13 min (72 atoms) and 20 min (64 atoms) on 16 vCPUs.", "Together these used 9.9 vCPU-hours.", "Its runs, timed or not, include those on its reference."]}}